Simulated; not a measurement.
{"formula": "Nb2Co5GaB2", "space_group": "P4/mbm", "property": "orbital make-up of the electronic states", "method": {"name": "r²SCAN, with Löwdin's projections of the states", "program": "our DFT code", "known_error": "In our tests on 61 crystals, our DFT code and VASP agreed within 0.05 eV on a centre and 1 point on a share nine times in ten, but another choice of orbitals often changes a share by 10 to 60% of itself, and typically moves a centre by 0.1 eV, or by 0.3 for an early metal's d and 0.7 for a metal's p."}, "notes": ["Our DFT code projects the states on free atoms' orbitals, made orthogonal by Löwdin's method, and our own script averages over energy, so counts and shares are approximate.", "A shell's centre is the mean energy of the middle 80% of its filled states, over all its element's atoms, and its marks are the means around their 10% and 90% points. Its count includes its share of the bonds, so a formally empty shell has one too.", "Energies are from the Fermi level, and states are counted down to −12 eV, or −17 for Nb 4d, Ga 4s, Ga 4p and B 2p. A shell may have gaps between its marks, so its centre is a mean and needn't be a level. Weight in a distant band can pull a mark far out, and the centre too.", "Densities of states are of both spins, and are converged to about 5%, except beside narrow peaks and in dips. Those at the Fermi level are averaged over about 0.1 eV, so beside a steep edge they take in its tail.", "The rest of the states lies in shells that aren't named, such as most elements' outer s, or in no orbital, as between the atoms. Most metals' empty p shells aren't projected on, so their neighbours' counts and shares take in part of that weight.", "The remaining notes are on the crystal's structure and ground state.", "r²SCAN puts the magnetic metals Cr, Fe and Co too low in energy beside many of their compounds, so one that has been made can seem unstable, most of all where that element is among its competing phases.", "r²SCAN can give a metal moments that are too large, or that the real one lacks, and can choose the wrong order."], "caution": "The crystal's structure or ground state is in some doubt; see the notes after the results.", "values": {"filled_shells": {"Nb 4d": {"electrons_per_atom": 4.2, "centre_eV": -3.02, "lower_mark_eV": -6.3, "upper_mark_eV": -0.6}, "Co 3d": {"electrons_per_atom": 7.8, "centre_eV": -2.41, "lower_mark_eV": -4.6, "upper_mark_eV": -0.9}, "Ga 4s": {"electrons_per_atom": 1.1, "centre_eV": -7.63, "lower_mark_eV": -9.8, "upper_mark_eV": -4.4}, "Ga 4p": {"electrons_per_atom": 2.5, "centre_eV": -3.93, "lower_mark_eV": -7.6, "upper_mark_eV": -1.5}, "B 2p": {"electrons_per_atom": 2.7, "centre_eV": -4.53, "lower_mark_eV": -6.9, "upper_mark_eV": -1.8}}, "states_at_the_fermi_level_per_eV_per_atom": 0.56, "mean_states_per_eV_per_atom_in_ranges_from_the_fermi_level": {"−1.5 to 0 eV": 0.86, "−0.3 to 0 eV": 0.51, "0 to 0.3 eV": 0.57, "0 to 1.5 eV": 0.63}, "shares_at_the_fermi_level_percent": {"Co 3d": 49, "Nb 4d": 32, "B 2p": 7, "Ga 4p": 2, "the rest": 9}, "states_at_the_fermi_level_per_eV_per_atom_of_its_element": {"Nb 4d": 0.9, "Co 3d": 0.56, "Ga 4s": 0.024, "Ga 4p": 0.11, "B 2p": 0.21}}, "structure": {"cell": {"a": 8.73, "c": 2.878}, "sites": [["Nb", "4g", 0.178, 0.678, 0], ["Co", "2c", 0, 0.5, 0.5], ["Co", "8j", 0.0665, 0.2216, 0.5], ["Ga", "2a", 0, 0, 0], ["B", "4g", 0.3797, 0.8797, 0]], "relaxed_in": "r²SCAN", "starting_structure": "a calculated one from the Alexandria database"}, "ground_state": {"method": "r²SCAN", "program": "our DFT code", "energy_above_hull_meV_per_atom": 24, "magnetic_order": "ferromagnetic", "kind_of_order_is_decided_in_this_method": false}, "notes_on_the_results": {"notes": ["Within 1.5 eV of the Fermi level the density of states, per eV and atom and averaged over about 0.1 eV, is highest (1.59) at the lower end of that range. Within 1.5 eV of the Fermi level it is lowest (0.33) at +0.50 eV.", "The remaining notes are on the crystal's structure and ground state.", "The magnetic order is undecided, since the lowest states are too close to rank with confidence."]}, "run_times": {"this_property": ["Our DFT code, r²SCAN single point with density of states (20 atoms, 192 k-points, 1,472-point k-mesh for the density of states, spin-polarised): 1.8 min on 16 vCPUs (AMD EPYC)."]}}